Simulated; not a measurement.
{"formula": "GaCrF3", "space_group": "P-1", "property": "magnetic ordering temperature, exchange couplings and magnons", "method": {"name": "r²SCAN+U+rVV10 (U = 1 eV on Cr) fit to collinear orders' energies, with a classical Monte Carlo", "program": "The DFT code and UppASD 6.0.2", "known_error": "On oxides and fluorides with a U it was mostly too low, and came within a quarter of the measured ordering temperature for 7 of 9 in our first test but only 1 of 11 in a second, where it gave 0.1 to 2 times the measured one, and it was far too high for a ferromagnetic iodide."}, "notes": ["These values belong to the calculated collinear order, which may well not be the real one, and another order would have others.", "The couplings are from the energies of collinear orders, with the relaxed crystal held. 17 runs were made, in cells of up to 20 atoms. The k-meshes have 30 to 75 points.", "The Curie–Weiss temperature is much rougher than an ordering temperature, and can have the wrong sign where couplings compete.", "A coupling's neighbours are the number of such pairs that an atom of its first site has, on average.", "With the same couplings, quantum spins S would have mean-field and Curie–Weiss temperatures (S + 1)/S times as large as these classical ones.", "With a U the couplings and magnons may still be too strong. Classical spins order too low, which can hide that in the temperature.", "The remaining notes are on the crystal's structure and ground state.", "In our tests on five chlorides and bromides, the gap in r²SCAN with a U was up to 1.5 eV too narrow. We have tested no fluoride, whose gap may be several eV too narrow.", "r²SCAN+U+rVV10 can choose the wrong magnetic order, or give one to a crystal that really has none."], "caution": "The crystal's structure or ground state is in some doubt; see the notes after the results.", "structure": {"cell": {"a": 4.451, "b": 5.165, "c": 7.376, "alpha": 97.05, "beta": 103.78, "gamma": 111.83}, "sites": [["Ga", "2i", 0.1889, 0.1917, 0.3938], ["Cr", "2i", 0.3332, 0.6957, 0.0425], ["F", "2i", 0.2995, 0.8808, 0.2783], ["F", "2i", 0.1637, 0.9183, 0.883], ["F", "2i", 0.543, 0.465, 0.1711]], "relaxed_in": "r²SCAN+U+rVV10 (U = 1 eV on Cr)", "starting_structure": "a calculated one from the Alexandria database"}, "values": {"neel_temperature_K": null, "mean_field_temperature_K": null, "curie_weiss_temperature_K": -1110, "model_keeps_the_order": true, "magnon_bandwidth_meV": null, "mean_spins_with_what_they_induce_μB": {"Cr": 4.0}, "chief_couplings": [{"pair": "Cr–Cr", "distance_Å": 2.76, "neighbours": 1, "spins": "opposed", "J_meV": -277.7}, {"pair": "Cr–Cr", "distance_Å": 3.01, "neighbours": 1, "spins": "opposed", "J_meV": -2.2}, {"pair": "Cr–Cr", "distance_Å": 3.15, "neighbours": 1, "spins": "opposed", "J_meV": -4.0}, {"pair": "Cr–Cr", "distance_Å": 4.45, "neighbours": 2, "spins": "parallel", "J_meV": -0.19}, {"pair": "Cr–Cr", "distance_Å": 5.06, "neighbours": 1, "spins": "opposed", "J_meV": 0.06}, {"pair": "Cr–Cr", "distance_Å": 5.42, "neighbours": 2, "spins": "parallel", "J_meV": -0.8}]}, "ground_state": {"method": "r²SCAN+U+rVV10", "program": "dft", "energy_above_hull_meV_per_atom": 210, "magnetic_order": "antiferromagnetic"}, "notes_on_the_results": {"notes": ["They are fitted to E = −Σ J e·e over pairs of unit vectors, so a positive J favours parallel spins. There are 8 couplings, out to 6.6 Å, which take in those of longer bonds. Of the couplings, 2 are too small to tell from none, and taken as none. The fit has no separate term for 2 bonds within that reach, the shortest at 5.82 Å, so their couplings are either missing or taken in by others. The fit misses the energies by 0.03 meV per spin, where those energies span 280 meV per spin.", "All of one atom's couplings add up to: Cr +282 meV. In such a sum each counts as positive where it favours this order. In the model, parallel spins lie 284 meV per spin above this order, with the structure held.", "In the model this order is stable against every small turn, so no spiral, canting or other order lies lower.", "In a classical Monte Carlo (UppASD) it is disordered even at a twenty-fifth of the 1090 K of mean field, so no ordering temperature or magnons are given. Its couplings of over a twentieth of the strongest join the spins only into small groups.", "The remaining notes are on the crystal's structure and ground state.", "The crystal's relaxation moved far from the starting structure."]}, "run_times": {"this_property": ["r²SCAN+U+rVV10 single point, 17 runs (spin-polarised): from 6 s (20 atoms, 36 k-points) to 14 s (20 atoms, 40 k-points) on 16 vCPUs (AMD EPYC), summing to 3.0 min.", "UppASD, classical Heisenberg Monte Carlo temperature scan with the model's ground state and spin waves (2 spins and 8 couplings per cell, supercells of some thousands of spins): 8 s on 16 vCPUs (AMD EPYC).", "Together these used 50 vCPU-minutes."]}}